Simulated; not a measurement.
{"formula": "CaYIr2Ge4", "space_group": "Immm", "property": "Bader charges", "method": {"name": "r²SCAN, with Bader's analysis of the density", "program": "our DFT code", "known_error": "In our tests on over 100 crystals, our DFT code's and VASP's mean charges of an element differed by 0.01 e in the median, and by about 0.3 e at most, in perchlorates, where our DFT code's match a calculation with all the electrons."}, "notes": ["Sites are numbered by element in the order of the structure's list, and are given only where an element's atoms differ by 0.05 e or more.", "A Bader charge is not an oxidation state: in a salt it's usually smaller, and in an alloy it also counts how the atoms share the space.", "Our own script averages the atoms' charges, and gives any maximum of the density on a bond between two like atoms of a non-metal or metalloid to those atoms.", "Electrons between the atoms, as in an electride, count as an atom's unless the density has a maximum there.", "The values leave out spin–orbit coupling."], "structure": {"cell": {"a": 4.278, "b": 8.913, "c": 15.903}, "sites": [["Ca", "4i", 0, 0, 0.2059], ["Y", "4g", 0, 0.2452, 0], ["Ir", "8l", 0, 0.2496, 0.3565], ["Ge", "4i", 0, 0, 0.4216], ["Ge", "4j", 0.5, 0, 0.0775], ["Ge", "8l", 0, 0.3482, 0.2009]], "relaxed_in": "r²SCAN", "starting_structure": "a calculated one from the Open Quantum Materials Database"}, "values": {"mean_charges_e": {"Ca": 1.34, "Y": 1.81, "Ir": -1.36, "Ge": -0.11}, "charges_of_unlike_sites_e": {"Ge1": -0.13, "Ge2": -0.47, "Ge3": 0.08}, "mean_basin_volumes_Å3": {"Ca": 12.1, "Y": 16.1, "Ir": 23.8, "Ge": 18.9}}, "ground_state": {"method": "r²SCAN", "program": "our DFT code", "energy_above_hull_meV_per_atom": 28, "magnetic_order": "none"}, "run_times": {"this_property": ["Our DFT code, r²SCAN single point with Bader charges (16 atoms, 288 k-points): 28 s on 16 vCPUs (Intel Xeon)."]}}